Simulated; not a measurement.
{"formula": "Sc3Ga5", "space_group": "Pnma", "property": "plasma frequency and Fermi velocity", "method": {"name": "r²SCAN", "program": "The DFT code and BoltzTraP2 26.3.1", "known_error": "In our tests on 28 metals, its plasma frequencies missed the measured ones by 13% in the median and were mostly too high, most of all in the magnets Fe and FeSn, at 1.7 and 2.6 times the measured."}, "notes": ["BoltzTraP2 interpolated the bands from 1134 irreducible k-points. The sums over the Fermi surface are at 300 K, without spin–orbit coupling. The plasma frequency is Drude's, unscreened. All electrons are taken to have one mean free path λ, which isn't calculated. Correlations that make electrons heavier are left out."], "values": {"plasma_frequency_eV": 2.71, "rms_fermi_velocity_1e5_m_per_s": 3.31, "resistivity_times_mean_free_path_1e-16_ohm_m2": 24.0, "lowest_plasma_frequency_eV": 2.5, "highest_plasma_frequency_eV": 2.87, "resistivity_times_mean_free_path_along_best_axis_1e-16_ohm_m2": 21.7, "resistivity_times_mean_free_path_along_worst_axis_1e-16_ohm_m2": 27.2}, "structure": {"cell": {"a": 10.941, "b": 9.209, "c": 5.727}, "sites": [["Sc", "4c", 0.0688, 0.25, 0.1506], ["Sc", "8d", 0.1466, 0.506, 0.6084], ["Ga", "4c", 0.0059, 0.25, 0.6186], ["Ga", "4c", 0.2508, 0.25, 0.8383], ["Ga", "4c", 0.2952, 0.25, 0.3801], ["Ga", "8d", 0.0937, 0.5501, 0.1241]], "relaxed_in": "r²SCAN", "starting_structure": "a calculated one from the Materials Project"}, "ground_state": {"method": "r²SCAN", "program": "dft", "energy_above_hull_meV_per_atom": 0, "magnetic_order": "none"}, "notes_on_the_results": {"notes": ["The plasma frequency is 2.87 eV along b, 2.74 along c and 2.50 along a, with a root mean square of 2.71. On their own k-mesh, these sums have 0.46 states per eV and atom at the Fermi level.", "The resistivity times λ is 21.7 × 10⁻¹⁶ Ω m² along b, 23.7 along c and 27.2 along a, with a harmonic mean of 24.0."]}, "run_times": {"this_property": ["r²SCAN single point with band energies, 10 runs (32 atoms, 90 k-points): from 34 s (bands at 36 k-points) to 3.8 min (bands at 320 k-points) on 16 vCPUs (AMD EPYC), summing to 23 min.", "BoltzTraP2, band interpolation and Boltzmann transport, 5 runs (32 atoms): from 3 s (11 bands, 36 irreducible k-points) to 11 s (12 bands, 1,134 irreducible k-points) on 4 vCPUs (AMD EPYC), summing to 23 s.", "Together these used 6.2 vCPU-hours."]}}